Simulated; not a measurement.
{"formula": "Sb2S3", "space_group": "P-1", "property": "point defect", "of": {"defect": "Cl on S's site", "site": ["S", "2i", 0.0593, 0.0904, 0.3766]}, "method": {"name": "r²SCAN+rVV10 supercell at one k-point, searched from several starting structures in PBEsol, corrected for its size, and set against HSE06's band edges", "program": "VASP 6.6.1, with our DFT code for the band edges and the permittivity, and pydefect 0.10.1 for the correction"}, "notes": ["The remaining notes are on the crystal's structure and ground state.", "The gap in r²SCAN+rVV10 is typically 20 to 30% too narrow, by our tests."], "caution": "Some of these results are doubtful; see the notes after them.", "values": {"host_band_gap_eV": 2.44, "stable_charges": [1, -1], "further_charges_may_be_stable": true, "transition_levels": [{"charges": "+1/-1", "above_valence_band_eV": 1.53, "below_conduction_band_eV": 0.91}], "formation_energy_with_fermi_level_at_valence_band_top_eV": {"+1": -0.43, "0": 1.17, "-1": 2.63}, "formation_energy_with_fermi_level_in_mid_gap_eV": 0.79, "growth_for_these_energies": {"favours_the_defect": "most", "chemical_potentials_from_elements_at_0_K_eV": {"Cl": -1.67, "S": -0.44}, "in_equilibrium_with": ["solid SbS (structure by analogy)", "solid Sb₄S₅Cl₂ from the Materials Project"]}, "capture_of_a_carrier": {"charge_before": -1, "captures": "hole", "zero_phonon_line_eV": 1.46, "relaxation_energy_eV": 0.89, "mean_phonon_energy_meV": null, "huang_rhys_factor": null, "classical_barrier_to_nonradiative_capture_eV": null, "emission_peak_if_radiative_eV": 0.57, "emission_width_at_300_K_eV": 0.51}}, "structure": {"cell": {"a": 6.211, "b": 8.804, "c": 10.501, "alpha": 100.19, "beta": 97.85, "gamma": 89.09}, "sites": [["Sb", "2i", 0.0624, 0.1378, 0.1507], ["Sb", "2i", 0.1632, 0.8184, 0.3454], ["Sb", "2i", 0.42, 0.6965, 0.6632], ["Sb", "2i", 0.3882, 0.3664, 0.8343], ["S", "2i", 0.0593, 0.0904, 0.3766], ["S", "2i", 0.0383, 0.27, 0.8752], ["S", "2i", 0.2321, 0.394, 0.2366], ["S", "2i", 0.2777, 0.4308, 0.6141], ["S", "2i", 0.3106, 0.7678, 0.8841], ["S", "2i", 0.4879, 0.892, 0.2608]], "relaxed_in": "r²SCAN+rVV10", "starting_structure": "a guess, made by putting other elements into another crystal's structure, and relaxing or resizing it with learned potentials"}, "ground_state": {"method": "r²SCAN+rVV10", "program": "our DFT code", "energy_above_hull_meV_per_atom": 39, "magnetic_order": "none"}, "notes_on_the_results": {"notes": ["Charges from +1 to −1 were calculated, in a supercell of 60 atoms whose images lie 10.9 Å apart. There, at one mean-value k-point, away from Γ, VASP relaxed 14 defect structures with PBEsol, and then, with r²SCAN+rVV10, the best at each charge that the defect held. A relaxation stops, often at its first step in the second functional, once it is predicted to gain under 4 meV more in the first or 8 meV in the second, and that gain is counted. One that runs out of steps may have up to 50 meV left. The size correction (after Kumagai and Oba) uses a static permittivity of 8.0 to 12.2 by axis. Of three sites it is on the one that is lowest at a charge of +1, by 0.08 and 0.14 eV in PBEsol. Its other charges were started only there, and on another site its levels may differ. Of the six sites that S has, only three were calculated.", "Aligned by the mean electrostatic potential, HSE06's valence-band top lies 0.32 eV below r²SCAN+rVV10's, and its conduction-band bottom 0.18 eV above r²SCAN+rVV10's, whose gap is 1.94 eV with the supercell's settings. These values leave out spin–orbit coupling, which narrows the ground state's gap by 0.03 eV. Unless it is said below, a deep level stays put while those edges move, so its depth changes by that edge's shift.", "The level (+1/−1) takes more than one electron at once, but there the charge 0 lies 0.07 eV higher, so near that a negative U isn't shown.", "At a charge of +1, it has 1 Sb at 2.48 Å, where S had 2 Sb at 2.45 to 2.48 Å (of which 1 Sb is now 3.03 Å away). At a charge of −1, it has 2 Sb at 2.61 to 3.11 Å and 1 S at 3.06 Å, where S had 2 Sb at 2.45 to 2.48 Å (of which 1 Sb is now 4.00 Å away), and lies 1.8 Å off the site, and one Sb atom has moved 0.8 Å towards the defect's site.", "At a charge of −1 the defect can capture a hole from the valence-band top, which frees 1.46 eV. The atoms then rearrange, by 23.7 amu^½ Å in mass-weighted distance, and give 0.89 eV to phonons, so the emission peaks at 0.57 eV. Of that relaxation, 0.07 eV is the correction for the cell's size, mostly for the ions' polarisation beyond it. The motion and its forces are only those within the cell. An atom moves by 1.5 Å or more, so that distance is too long if a like site lies nearer. By the forces that set off that motion, the phonons' mean energy is 10 meV, and so the Huang–Rhys factor is 91. That makes the band 0.22 eV wide at half its height in the cold, and 0.51 eV at 300 K. The two states' parabolas cross 0.09 eV up, which is the classical barrier to capture without light. Any error in HSE06's gap passes into these energies. This capture is at the level (0/−1), 1.46 eV above the valence-band top and 0.98 eV below the conduction-band bottom. That isn't among the levels above, since the state at a charge of 0 misses being stable by 0.07 eV where it comes nearest. In that state, with one unpaired electron and 60% of the atoms' spin on one Sb, it has 1 Sb at 2.48 Å, where S had 2 Sb at 2.45 to 2.48 Å (of which 1 Sb is now 3.29 Å away), and lies 0.3 Å off the site. One pair of parabolas doesn't describe so long a move, so the phonons' energy, the Huang–Rhys factor and the barrier can't be trusted. In our tests in GaN, this method's emission peaks were 0.15 to 0.9 eV too low.", "At a charge of +1 at least one starting structure didn't settle, or rearranged the whole cell, and is left out.", "Cl₂ is taken as no richer than at 1000 K and 1 bar, and all else is at 0 K. With the Fermi level less than 0.43 eV above the valence-band top its energy is below zero, so it would form until it had pushed the Fermi level back.", "Only the nearest neighbours are listed, so longer bonds may be left out. HSE06 often makes so wide a gap too narrow, by a few tenths of an eV or, in the widest, by over 2 eV, so levels may lie further from one edge or both than is given, and one just inside the true gap may be missed. The edges' error also passes into the formation energies of charged states, and of those with a shallow or localised carrier.", "The remaining notes are on the crystal's structure and ground state.", "The crystal lies 39 meV per atom above another structure of this formula, one from the Materials Project in space group Pnma, whose strongest bonds, judged by their lengths, form chains."], "on_the_method": {"known_error": "Twenty donors' levels were 0.15 eV from measured ones on average, but the seven deeper than 0.1 eV were 0.4 off and the worst 1.4; formation energies were 0.5 eV off for Schottky and Frenkel pairs, nearly all in halides, and a like calculation of neutral oxygen vacancies was 0.8 eV off."}}, "run_times": {"this_property": ["Our DFT code, r²SCAN single point (20 atoms, 24 k-points): 18 s on 4 vCPUs (AMD EPYC).", "Our DFT code, r²SCAN single point (20 atoms, 72 k-points): 14 s on 16 vCPUs (AMD EPYC).", "Our DFT code, r²SCAN single point with band energies, 3 runs (20 atoms, 24 k-points): from 9 s (bands at 15 k-points) to 14 s (bands at 45 k-points) on 16 vCPUs (AMD EPYC), summing to 36 s.", "Our DFT code, HSE06 single point with band energies (20 atoms, 24 k-points, bands at 4 k-points): 4.2 min on 32 vCPUs (AMD EPYC).", "Our DFT code, r²SCAN single point with band energies (20 atoms, 40 k-points, bands at 4 k-points): 11 s on 16 vCPUs (AMD EPYC).", "Our DFT code, r²SCAN DFPT Γ-point phonons, permittivity and Born charges with their ground state (20 atoms, 36 k-points, further k-points of its own for the field's response): 2.2 min on 16 vCPUs (AMD EPYC).", "pydefect, finite-size charge corrections, 14 runs: 2 to 4 s each on 4 vCPUs, summing to 36 s.", "Its runs, timed or not, include those on the perfect crystal, and any on an element, but not those behind its hull of competing phases."]}}